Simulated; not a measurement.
{"series": "A free film of monoclinic (P2₁/c) ZrO2 with (011) faces, 8 layers of cations thick, at its crystal's own lattice, with n × (H2O taken up) on each face of the cell", "what_changes": "the number n", "about": "These values are gathered from the members' own records, and the series may have further members that aren't given here. A pair of members is compared in the methods that have both. The methods disagree on it if two put it in opposite orders, each by more than any stated margin, and it's otherwise too close to tell if one is within that margin. Signs are counted likewise. A percentage is null where the mean size is within the margin. Agreement between methods doesn't show that they're right.", "quantities": [{"quantity": "the mean surface energy of its two faces, against free H2O at 0 K, in J/m²", "methods_and_checks": ["Single points, in VASP unless another code is named, on r²SCAN+rVV10 structures that the learned potential PET-MAD searched, at 0 K with static nuclei. One-shot HSE06 is HSE06's energy and levels on r²SCAN+rVV10's orbitals, without self-consistency. r²SCAN+rVV10's adsorption energies of water, with no vibrations, against 10 heats measured on oxides' powders: 39% off on average (our mark is 25%), and 10 are too large in size; the changes between them are 59% off (mark 50%), and 26 of 33 go the right way. This missed our marks. r²SCAN+rVV10's adsorption energies of water and ammonia, with no vibrations, against 6 from thermal desorption off single faces of TiO2 and MgO: 24% off on average (our mark is 25%), and 5 are too large in size; the changes between them are 40% off (mark 50%), and 6 of 6 go the right way. This met our marks. r²SCAN+rVV10's surface energies with water, against 7 measured on powders: 62% off on average (our mark is 25%), and 0 are too large in size; the changes between them are 92% off (mark 50%), and 13 of 17 go the right way. This missed our marks. A search with twice the effort, from another seed, found a lower form, by over 0.02 J/m², in 3 of 34 films with an ending or moved ions that keep their phase. The largest gain was 0.09 J/m², or 8% of their mean surface energy. The records give the forms so found, but a film with no such start may have missed as much."], "members": [{"member": "n = 1", "r²SCAN+rVV10": 0.866, "r²SCAN": 0.693, "PBEsol": 0.653, "LDA": 0.726, "one-shot HSE06": 0.613}, {"member": "n = 2", "r²SCAN+rVV10": 0.264, "r²SCAN": 0.149, "PBEsol": 0.155, "LDA": 0.081, "one-shot HSE06": 0.145}, {"member": "n = 3", "r²SCAN+rVV10": -0.191, "r²SCAN": -0.235, "PBEsol": -0.255, "LDA": -0.529, "one-shot HSE06": -0.137}, {"member": "n = 4", "note": "Some of its molecules are on no cation, and its levels depend on how those are turned, so they aren't compared.", "r²SCAN+rVV10": -0.525, "r²SCAN": -0.524, "PBEsol": -0.581, "LDA": -0.985, "one-shot HSE06": -0.379}, {"member": "n = 5", "note": "Some of its molecules are on no cation, and its levels depend on how those are turned, so they aren't compared.", "r²SCAN+rVV10": -0.847, "r²SCAN": -0.79, "PBEsol": -0.892, "LDA": -1.471, "one-shot HSE06": -0.579}], "agreement": {"margin": 0.02, "all methods": {"on_each_member's_sign": {"agree": 5, "disagree": 0}, "on_each_pair's_order": {"agree": 10, "disagree": 0}}, "r²SCAN against r²SCAN+rVV10": {"on_each_member's_sign": {"agree": 5, "disagree": 0}, "on_each_pair's_order": {"agree": 10, "disagree": 0}, "mean_difference": -0.0548, "mean_absolute_difference_as_percent_of_the_mean_size": 14.5, "mean_absolute_difference_in_changes_between_members_as_percent_of_their_mean_size": 13.7}, "PBEsol against r²SCAN+rVV10": {"on_each_member's_sign": {"agree": 5, "disagree": 0}, "on_each_pair's_order": {"agree": 10, "disagree": 0}, "mean_difference": -0.0974, "mean_absolute_difference_as_percent_of_the_mean_size": 18.1, "mean_absolute_difference_in_changes_between_members_as_percent_of_their_mean_size": 9.2}, "LDA against r²SCAN+rVV10": {"on_each_member's_sign": {"agree": 5, "disagree": 0}, "on_each_pair's_order": {"agree": 10, "disagree": 0}, "mean_difference": -0.349, "mean_absolute_difference_as_percent_of_the_mean_size": 64.8, "mean_absolute_difference_in_changes_between_members_as_percent_of_their_mean_size": 29.5}, "one-shot HSE06 against r²SCAN+rVV10": {"on_each_member's_sign": {"agree": 5, "disagree": 0}, "on_each_pair's_order": {"agree": 10, "disagree": 0}, "mean_difference": 0.0192, "mean_absolute_difference_as_percent_of_the_mean_size": 31.2, "mean_absolute_difference_in_changes_between_members_as_percent_of_their_mean_size": 31.0}}}, {"quantity": "the film's energy over the compound's usual crystal, against free H2O at 0 K, in meV per cation", "methods_and_checks": ["Single points, in VASP unless another code is named, on r²SCAN+rVV10 structures that the learned potential PET-MAD searched, at 0 K with static nuclei. One-shot HSE06 is HSE06's energy and levels on r²SCAN+rVV10's orbitals, without self-consistency. r²SCAN+rVV10's adsorption energies of water, with no vibrations, against 10 heats measured on oxides' powders: 39% off on average (our mark is 25%), and 10 are too large in size; the changes between them are 59% off (mark 50%), and 26 of 33 go the right way. This missed our marks. r²SCAN+rVV10's adsorption energies of water and ammonia, with no vibrations, against 6 from thermal desorption off single faces of TiO2 and MgO: 24% off on average (our mark is 25%), and 5 are too large in size; the changes between them are 40% off (mark 50%), and 6 of 6 go the right way. This met our marks. r²SCAN+rVV10's surface energies with water, against 7 measured on powders: 62% off on average (our mark is 25%), and 0 are too large in size; the changes between them are 92% off (mark 50%), and 13 of 17 go the right way. This missed our marks. A search with twice the effort, from another seed, found a lower form, by over 0.02 J/m², in 3 of 34 films with an ending or moved ions that keep their phase. The largest gain was 0.09 J/m², or 8% of their mean surface energy. The records give the forms so found, but a film with no such start may have missed as much."], "members": [{"member": "n = 1", "r²SCAN+rVV10": 256.3, "r²SCAN": 205.1, "PBEsol": 193.3, "LDA": 215.0, "one-shot HSE06": 181.5}, {"member": "n = 2", "r²SCAN+rVV10": 78.0, "r²SCAN": 44.1, "PBEsol": 45.9, "LDA": 24.0, "one-shot HSE06": 43.0}, {"member": "n = 3", "r²SCAN+rVV10": -56.7, "r²SCAN": -69.5, "PBEsol": -75.4, "LDA": -156.6, "one-shot HSE06": -40.6}, {"member": "n = 4", "note": "Some of its molecules are on no cation, and its levels depend on how those are turned, so they aren't compared.", "r²SCAN+rVV10": -155.5, "r²SCAN": -155.1, "PBEsol": -172.0, "LDA": -291.6, "one-shot HSE06": -112.3}, {"member": "n = 5", "note": "Some of its molecules are on no cation, and its levels depend on how those are turned, so they aren't compared.", "r²SCAN+rVV10": -250.6, "r²SCAN": -233.8, "PBEsol": -264.0, "LDA": -435.4, "one-shot HSE06": -171.5}], "agreement": {"margin": 3.0, "all methods": {"on_each_member's_sign": {"agree": 5, "disagree": 0}, "on_each_pair's_order": {"agree": 10, "disagree": 0}}, "r²SCAN against r²SCAN+rVV10": {"on_each_member's_sign": {"agree": 5, "disagree": 0}, "on_each_pair's_order": {"agree": 10, "disagree": 0}, "mean_difference": -16.1, "mean_absolute_difference_as_percent_of_the_mean_size": 14.4, "mean_absolute_difference_in_changes_between_members_as_percent_of_their_mean_size": 13.7}, "PBEsol against r²SCAN+rVV10": {"on_each_member's_sign": {"agree": 5, "disagree": 0}, "on_each_pair's_order": {"agree": 10, "disagree": 0}, "mean_difference": -28.7, "mean_absolute_difference_as_percent_of_the_mean_size": 18.0, "mean_absolute_difference_in_changes_between_members_as_percent_of_their_mean_size": 9.2}, "LDA against r²SCAN+rVV10": {"on_each_member's_sign": {"agree": 5, "disagree": 0}, "on_each_pair's_order": {"agree": 10, "disagree": 0}, "mean_difference": -103.0, "mean_absolute_difference_as_percent_of_the_mean_size": 64.7, "mean_absolute_difference_in_changes_between_members_as_percent_of_their_mean_size": 29.6}, "one-shot HSE06 against r²SCAN+rVV10": {"on_each_member's_sign": {"agree": 5, "disagree": 0}, "on_each_pair's_order": {"agree": 10, "disagree": 0}, "mean_difference": 5.72, "mean_absolute_difference_as_percent_of_the_mean_size": 31.1, "mean_absolute_difference_in_changes_between_members_as_percent_of_their_mean_size": 30.9}}}, {"quantity": "the film's gap, in eV", "methods_and_checks": ["Single points, in VASP unless another code is named, on r²SCAN+rVV10 structures that the learned potential PET-MAD searched, at 0 K with static nuclei. One-shot HSE06 is HSE06's energy and levels on r²SCAN+rVV10's orbitals, without self-consistency. The crystals' ionisation energies in HSE06, one-shot or self-consistent, against 9 from photoemission on oxides and GaN: 7% off on average (our mark is 10%), and 3 are too large in size; the changes between them are 71% off (mark 50%), and 24 of 27 go the right way. This missed our marks. A search with twice the effort, from another seed, found a lower form, by over 0.02 J/m², in 3 of 34 films with an ending or moved ions that keep their phase. The largest gain was 0.09 J/m², or 8% of their mean surface energy. The records give the forms so found, but a film with no such start may have missed as much. With hydrogen on the faces, the levels depend on which of several nearly tied arrangements is lowest. In 33 of our first 94 watered films with several forms, those within 0.1 eV of each other differed by over 0.5 eV in the vacuum's step, and by up to 1.9 eV, or 30% of an ionisation energy. One-shot gaps are wider than self-consistent ones by 10% in TiO2, 32% in CeO2, and within 5% of them in our other compounds that had both."], "members": [{"member": "n = 1", "r²SCAN+rVV10": 4.28, "one-shot HSE06": 5.46}, {"member": "n = 2", "r²SCAN+rVV10": 4.29, "one-shot HSE06": 5.46}, {"member": "n = 3", "r²SCAN+rVV10": 4.39, "one-shot HSE06": 5.58}, {"member": "n = 4", "note": "Some of its molecules are on no cation, and its levels depend on how those are turned, so they aren't compared."}, {"member": "n = 5", "note": "Some of its molecules are on no cation, and its levels depend on how those are turned, so they aren't compared."}], "agreement": {"margin": 0.05, "one-shot HSE06 against r²SCAN+rVV10": {"on_each_member's_sign": {"agree": 3, "disagree": 0}, "on_each_pair's_order": {"agree": 2, "disagree": 0, "too_close_to_tell": 1}, "mean_difference": 1.18, "mean_absolute_difference_as_percent_of_the_mean_size": 27.3, "mean_absolute_difference_in_changes_between_members_as_percent_of_their_mean_size": 18.2}}}, {"quantity": "the crystal's ionisation energy through the film's faces, as their mean, in eV", "methods_and_checks": ["Single points, in VASP unless another code is named, on r²SCAN+rVV10 structures that the learned potential PET-MAD searched, at 0 K with static nuclei. One-shot HSE06 is HSE06's energy and levels on r²SCAN+rVV10's orbitals, without self-consistency. The crystals' ionisation energies in HSE06, one-shot or self-consistent, against 9 from photoemission on oxides and GaN: 7% off on average (our mark is 10%), and 3 are too large in size; the changes between them are 71% off (mark 50%), and 24 of 27 go the right way. This missed our marks. A search with twice the effort, from another seed, found a lower form, by over 0.02 J/m², in 3 of 34 films with an ending or moved ions that keep their phase. The largest gain was 0.09 J/m², or 8% of their mean surface energy. The records give the forms so found, but a film with no such start may have missed as much. With hydrogen on the faces, the levels depend on which of several nearly tied arrangements is lowest. In 33 of our first 94 watered films with several forms, those within 0.1 eV of each other differed by over 0.5 eV in the vacuum's step, and by up to 1.9 eV, or 30% of an ionisation energy. One-shot gaps are wider than self-consistent ones by 10% in TiO2, 32% in CeO2, and within 5% of them in our other compounds that had both."], "members": [{"member": "n = 1", "r²SCAN+rVV10": 6.16, "one-shot HSE06": 6.89}, {"member": "n = 2", "r²SCAN+rVV10": 6.73, "one-shot HSE06": 7.46}, {"member": "n = 3", "r²SCAN+rVV10": 5.98, "one-shot HSE06": 6.71}, {"member": "n = 4", "note": "Some of its molecules are on no cation, and its levels depend on how those are turned, so they aren't compared."}, {"member": "n = 5", "note": "Some of its molecules are on no cation, and its levels depend on how those are turned, so they aren't compared."}], "agreement": {"margin": 0.05, "one-shot HSE06 against r²SCAN+rVV10": {"on_each_member's_sign": {"agree": 3, "disagree": 0}, "on_each_pair's_order": {"agree": 3, "disagree": 0}, "mean_difference": 0.73, "mean_absolute_difference_as_percent_of_the_mean_size": 11.6, "mean_absolute_difference_in_changes_between_members_as_percent_of_their_mean_size": 0.0}}}, {"quantity": "the energy of the change from the bare film, against free H2O at 0 K, in eV for each (H2O taken up)", "methods_and_checks": ["Single points, in VASP unless another code is named, on r²SCAN+rVV10 structures that the learned potential PET-MAD searched, at 0 K with static nuclei. One-shot HSE06 is HSE06's energy and levels on r²SCAN+rVV10's orbitals, without self-consistency. r²SCAN+rVV10's adsorption energies of water, with no vibrations, against 10 heats measured on oxides' powders: 39% off on average (our mark is 25%), and 10 are too large in size; the changes between them are 59% off (mark 50%), and 26 of 33 go the right way. This missed our marks. r²SCAN+rVV10's adsorption energies of water and ammonia, with no vibrations, against 6 from thermal desorption off single faces of TiO2 and MgO: 24% off on average (our mark is 25%), and 5 are too large in size; the changes between them are 40% off (mark 50%), and 6 of 6 go the right way. This met our marks. r²SCAN+rVV10's surface energies with water, against 7 measured on powders: 62% off on average (our mark is 25%), and 0 are too large in size; the changes between them are 92% off (mark 50%), and 13 of 17 go the right way. This missed our marks. A search with twice the effort, from another seed, found a lower form, by over 0.02 J/m², in 3 of 34 films with an ending or moved ions that keep their phase. The largest gain was 0.09 J/m², or 8% of their mean surface energy. The records give the forms so found, but a film with no such start may have missed as much."], "members": [{"member": "n = 1", "r²SCAN+rVV10": -2.215, "r²SCAN": -2.121, "PBEsol": -1.982, "LDA": -2.279, "one-shot HSE06": -2.066}, {"member": "n = 2", "r²SCAN+rVV10": -1.821, "r²SCAN": -1.705, "PBEsol": -1.58, "LDA": -1.904, "one-shot HSE06": -1.587}, {"member": "n = 3", "r²SCAN+rVV10": -1.573, "r²SCAN": -1.439, "PBEsol": -1.377, "LDA": -1.751, "one-shot HSE06": -1.281}, {"member": "n = 4", "note": "Some of its molecules are on no cation, and its levels depend on how those are turned, so they aren't compared.", "r²SCAN+rVV10": -1.377, "r²SCAN": -1.251, "PBEsol": -1.226, "LDA": -1.583, "one-shot HSE06": -1.104}, {"member": "n = 5", "note": "Some of its molecules are on no cation, and its levels depend on how those are turned, so they aren't compared.", "r²SCAN+rVV10": -1.254, "r²SCAN": -1.127, "PBEsol": -1.128, "LDA": -1.496, "one-shot HSE06": -0.978}], "agreement": {"margin": 0.03, "all methods": {"on_each_member's_sign": {"agree": 5, "disagree": 0}, "on_each_pair's_order": {"agree": 10, "disagree": 0}}, "r²SCAN against r²SCAN+rVV10": {"on_each_member's_sign": {"agree": 5, "disagree": 0}, "on_each_pair's_order": {"agree": 10, "disagree": 0}, "mean_difference": 0.119, "mean_absolute_difference_as_percent_of_the_mean_size": 7.2, "mean_absolute_difference_in_changes_between_members_as_percent_of_their_mean_size": 3.8}, "PBEsol against r²SCAN+rVV10": {"on_each_member's_sign": {"agree": 5, "disagree": 0}, "on_each_pair's_order": {"agree": 10, "disagree": 0}, "mean_difference": 0.189, "mean_absolute_difference_as_percent_of_the_mean_size": 11.5, "mean_absolute_difference_in_changes_between_members_as_percent_of_their_mean_size": 13.2}, "LDA against r²SCAN+rVV10": {"on_each_member's_sign": {"agree": 5, "disagree": 0}, "on_each_pair's_order": {"agree": 10, "disagree": 0}, "mean_difference": -0.155, "mean_absolute_difference_as_percent_of_the_mean_size": 9.4, "mean_absolute_difference_in_changes_between_members_as_percent_of_their_mean_size": 20.2}, "one-shot HSE06 against r²SCAN+rVV10": {"on_each_member's_sign": {"agree": 5, "disagree": 0}, "on_each_pair's_order": {"agree": 10, "disagree": 0}, "mean_difference": 0.245, "mean_absolute_difference_as_percent_of_the_mean_size": 14.9, "mean_absolute_difference_in_changes_between_members_as_percent_of_their_mean_size": 13.9}}}, {"quantity": "the mean surface stress, in N/m", "methods_and_checks": ["Single points, in VASP unless another code is named, on r²SCAN+rVV10 structures that the learned potential PET-MAD searched, at 0 K with static nuclei. One-shot HSE06 is HSE06's energy and levels on r²SCAN+rVV10's orbitals, without self-consistency. It hasn't been checked against measurements. A search with twice the effort, from another seed, found a lower form, by over 0.02 J/m², in 3 of 34 films with an ending or moved ions that keep their phase. The largest gain was 0.09 J/m², or 8% of their mean surface energy. The records give the forms so found, but a film with no such start may have missed as much."], "members": [{"member": "n = 1", "r²SCAN+rVV10": -0.09}, {"member": "n = 2", "r²SCAN+rVV10": -0.66}, {"member": "n = 3", "r²SCAN+rVV10": 0.1}, {"member": "n = 4", "note": "Some of its molecules are on no cation, and its levels depend on how those are turned, so they aren't compared.", "r²SCAN+rVV10": 0.14}, {"member": "n = 5", "note": "Some of its molecules are on no cation, and its levels depend on how those are turned, so they aren't compared.", "r²SCAN+rVV10": -0.77}]}]}